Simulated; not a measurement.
{"material": "amorphous TiO₂", "defect": "Y in place of Ti", "method": "These results are calculated by density functional theory, in the hybrid HSE06 unless a key names another functional. The film is modelled by 6 periodic cells, with no surface, which were chosen from 8 for a low energy and a wide gap. First the learned potential PET-MAD-S 1.6 quenched them from the melt at about 50 K/ps, with springs to keep hot anions from pairing. r²SCAN then aged each by keeping whichever of over 100 local disturbances lowered it, and r²SCAN+rVV10 relaxed it to zero stress. Plain r²SCAN then relaxed its atoms once more. Each site is a random Ti atom of a cell. The film only relaxes about the defect, and isn't melted or annealed with it, so an impurity that was there during growth may be bonded otherwise. Our plane-wave PAW DFT code relaxed each charge at fixed volume and spin, first in r²SCAN (500 eV) from distorted starts and from the neighbouring charges' structures, and then in HSE06 (450 eV) from the best of those, at Γ. Spin–orbit coupling and zero-point motion are left out. Charged cells have Kumagai and Oba's correction, and vertical levels that of Gake et al., both in our own code, with the film's dielectric constants from perturbation theory in r²SCAN, at Γ in one to three of its cells.", "known_error": "In our tests, mostly on vacancies, H and main-group guests in oxides and nitrides, a site's thermodynamic level in HSE06 moved by 0.05 eV in VASP at the same structures (root mean square), by 0.2 in a cell four times as large, and by 0.2 with 60% more starts, which moved a mean of six sites by 0.1. Most hardly moved, and a few by 1 eV or more. Those starts moved HSE06's vertical levels by 0.4 eV, and formation energies in both HSE06 and r²SCAN by 0.2, apart from two sites in Si₃N₄. Where we compared them, HSE06's gaps of such cells lay from about 1.5 eV under measured ones (SiO₂ and AlN) to about 1 over (Nb₂O₅), so whether a level near an edge is in a real film's gap isn't settled.", "check_against_measurements": "In HSE06, eleven vertical levels in amorphous oxides were 0.9 eV from measured absorption, photoemission and detrapping energies (root mean square), which misses our bar of 0.6, though an absorption also has the attraction that these leave out. The error in a change was 1.2 eV, against 2.1 for predicting none. HSE06's thermodynamic levels in two silicate glasses failed against redox potentials in melts: under 80% of pairs were in order, and changes were worse than predicting none. A melt compensates each charge and these cells don't, and the errors follow the defect's charge, by about 1 eV for each unit.", "definitions": "A level is the Fermi level at which two relaxed charges are equal in energy, whatever barrier lies between them. A vertical level keeps the atoms of its first charge, and has no attraction between electron and hole. Each method's edges are its own highest filled and lowest empty levels of the same cell with nothing added. They can be tail states, and they and the film's own traps can lie on the miscoordinated atoms that a fast quench leaves. U is the level at which a charge gains an electron less that at which it loses one. It is given only at sites where every carrier is on or beside the defect, and the spin on the Y changes in both steps with no bond between anions made or broken, so its mean needn't be the difference of the mean levels. A carrier counts as spread if under about half of it lies in a sphere of 15 atoms' volume. So small a cell can't hold a shallow, hydrogen-like state. A state with no unpaired electron is spin-restricted. Each method has its own state of each charge, which is the lowest that it found, except that one with a spread carrier has to be 0.7 eV lower to count, and one with a carrier trapped elsewhere 0.5 eV. Charges that weren't tried can be lower, as the film itself can trap further carriers. A bond is any contact within 0.45 Å of the covalent radii's sum that no third atom bridges at over 80°. Formation energies have the Fermi level at the method's own valence edge, and exchange atoms with hcp Y and ω-Ti. They leave out what the glass itself gained, where undoing the defect shows a gain. If the Y held all the change, its formal valence would be the charge plus 4. An atom's spin or share is that in its Voronoi cell.", "charges_tried": ["0", "−1"], "site": "1 of 6", "place_angstrom": [9.38, 8.11, 3.58], "bonds_of_the_Ti_that_was_there_in_r2scan": "O at 1.86, O at 1.89, O at 1.93, O at 2.02, O at 2.08, O at 2.09 Å", "the_host_cells_atoms_by_number_of_bonds_in_r2scan": {"O": {"2": 14, "3": 55, "4": 3}, "Ti": {"4": 1, "5": 11, "6": 22, "7": 2}}, "structure_before_relaxing_made_from_the_r2scan_host": {"lattice_angstrom": [[10.664, 0.099, 0.021], [0.099, 10.546, 0.112], [0.021, 0.118, 11.075]], "positions_angstrom": {"O1": [8.8, 3.4, 10.56], "O2": [9.72, 7.33, 10.16], "O3": [4.75, 6.49, 8.78], "O4": [3.1, 1.81, 10.62], "O5": [5.94, 9.86, 2.09], "O6": [5.13, 2.06, 8.07], "O7": [6.82, 10.5, 8.27], "O8": [3.29, 4.92, 2.75], "O9": [7.16, 10.32, 5.16], "O10": [10.29, 5.09, 1.02], "O11": [1.79, 2.48, 8.04], "O12": [2.86, 7.14, 7.31], "O13": [4.77, 0.85, 5.67], "O14": [10.26, 10.37, 5.11], "O15": [7.7, 7.9, 4.35], "O16": [4.46, 7.49, 2.28], "O17": [3.17, 9.18, 0.49], "O18": [6.52, 1.99, 11.0], "O19": [8.03, 10.03, 11.21], "O20": [10.56, 7.24, 7.83], "O21": [1.97, 7.42, 9.89], "O22": [2.68, 9.36, 2.98], "O23": [3.44, 0.05, 8.22], "O24": [3.84, 6.53, 4.94], "O25": [1.55, 10.35, 9.68], "O26": [4.18, 1.03, 3.21], "O27": [5.15, 9.0, 4.48], "O28": [8.65, 10.0, 3.05], "O29": [1.54, 6.83, 1.8], "O30": [9.84, 3.79, 7.91], "O31": [1.67, 1.27, 3.7], "O32": [7.6, 3.96, 4.65], "O33": [9.68, 2.14, 3.57], "O34": [9.09, 7.87, 1.73], "O35": [2.23, 4.7, 11.14], "O36": [9.08, 6.11, 3.54], "O37": [8.79, 5.57, 6.03], "O38": [9.51, 9.46, 8.94], "O39": [1.17, 9.17, 7.6], "O40": [0.3, 9.16, 2.86], "O41": [4.83, 3.27, 4.34], "O42": [8.1, 3.45, 1.87], "O43": [4.47, 4.78, 6.66], "O44": [0.3, 9.07, 0.34], "O45": [8.47, 1.62, 6.17], "O46": [6.2, 7.94, 11.08], "O47": [2.41, 3.32, 5.16], "O48": [3.74, 4.14, 9.2], "O49": [6.92, 1.63, 3.42], "O50": [5.19, 10.28, 10.47], "O51": [0.47, 2.68, 10.43], "O52": [5.61, 3.86, 1.54], "O53": [7.49, 5.64, 0.33], "O54": [6.21, 4.44, 9.73], "O55": [10.56, 7.53, 4.98], "O56": [2.18, 8.62, 5.2], "O57": [6.32, 6.72, 5.97], "O58": [9.71, 1.13, 1.04], "O59": [5.24, 8.75, 7.02], "O60": [1.5, 4.92, 8.7], "O61": [6.12, 5.5, 3.34], "O62": [4.41, 6.05, 11.19], "O63": [0.78, 4.79, 3.56], "O64": [0.85, 3.05, 1.94], "O65": [8.29, 8.88, 6.92], "O66": [8.31, 1.38, 9.09], "O67": [10.45, 3.67, 5.52], "O68": [1.2, 5.61, 6.14], "O69": [10.38, 1.09, 7.86], "O70": [7.39, 6.85, 8.74], "O71": [2.15, 0.57, 5.9], "O72": [7.06, 3.81, 7.34], "Ti73": [9.82, 2.92, 1.1], "Ti74": [3.1, 5.91, 9.79], "Ti75": [6.64, 3.42, 3.13], "Ti76": [5.33, 3.8, 8.12], "Ti77": [3.32, 10.65, 10.24], "Ti78": [4.73, 5.55, 1.94], "Ti79": [8.93, 7.76, 8.34], "Ti80": [7.44, 5.97, 4.61], "Ti81": [0.98, 4.05, 7.27], "Ti82": [3.41, 1.68, 4.71], "Ti83": [3.72, 8.1, 3.95], "Ti84": [5.81, 10.7, 3.7], "Ti85": [1.64, 8.59, 1.57], "Ti86": [0.62, 2.85, 3.87], "Ti87": [0.65, 8.61, 9.5], "Ti88": [4.6, 6.89, 6.95], "Ti89": [1.29, 10.05, 4.34], "Ti90": [9.83, 2.5, 9.2], "Ti91": [6.24, 6.41, 10.04], "Ti92": [1.54, 0.41, 7.6], "Ti93": [1.39, 4.95, 1.73], "Ti94": [1.28, 7.54, 6.52], "Ti95": [9.12, 6.42, 0.58], "Ti96": [3.77, 4.58, 4.9], "Ti97": [5.05, 0.29, 7.38], "Ti98": [10.35, 5.62, 4.93], "Ti99": [9.4, 9.91, 1.3], "Ti100": [5.06, 8.83, 0.93], "Ti101": [8.68, 0.77, 4.37], "Ti102": [2.23, 3.2, 9.84], "Ti103": [8.46, 3.6, 6.33], "Ti104": [6.75, 8.65, 5.86], "Ti105": [7.0, 3.58, 0.18], "Ti106": [6.84, 0.49, 10.09], "Ti107": [8.76, 10.77, 7.73], "Y108": [9.38, 8.11, 3.58]}}, "gap_in_hse06_ev": 4.27, "gap_in_r2scan_ev": 3.01, "levels": [{"charges": "0/−1", "above_valence_edge_in_hse06_ev": 1.27, "below_conduction_edge_in_hse06_ev": 3.0, "above_valence_edge_in_r2scan_ev": 0.24, "notes_on_hse06": ["Here a carrier lies mainly on the film's atoms beyond the defect's first neighbours at charge 0, in a trap that the film has anyway or that the defect made."]}], "states_in_hse06": [{"charge": "0", "unpaired_electrons": 1, "carriers": "some trapped elsewhere in the film", "lowest_of_the_charges_tried_at_fermi_levels": "below 1.27 eV", "formation_energy_in_r2scan_ev": 1.22, "bonds_of_the_added_Y": "O at 2.15, O at 2.17, O at 2.19, O at 2.27, O at 2.32, O at 2.32, O at 2.48 Å", "atoms_with_most_spin": [{"atom": "O60", "spin": 0.65, "from_the_added_atom_angstrom": 6.8, "bonds": "Ti at 2.08, Ti at 2.09, Ti at 2.11 Å"}, {"atom": "O48", "spin": 0.37, "from_the_added_atom_angstrom": 8.5, "bonds": "Ti at 1.93, Ti at 1.99, Ti at 2.04 Å"}], "other_minima": [{"uncorrected_energy_over_this_in_hse06_ev": 0.49, "unpaired_electrons": 1}, {"uncorrected_energy_over_this_in_hse06_ev": 0.6, "unpaired_electrons": 1, "carriers": "on or beside the defect"}], "unpaired_electrons_tried_in_either_method": [1], "starts": {"HSE06": 5, "r²SCAN": 10}, "largest_force_ev_per_angstrom": 0.019, "relaxed_positions_of_atoms_that_moved_over_0.15_angstrom": {"O9": [7.25, 10.2, 5.0], "O14": [10.23, 10.29, 4.94], "O15": [7.33, 7.72, 4.25], "O28": [8.64, 10.29, 2.83], "O34": [9.04, 7.96, 1.6], "O36": [9.03, 6.02, 3.69], "O40": [0.38, 9.4, 2.69], "O47": [2.44, 3.34, 5.46], "O55": [10.71, 7.37, 5.12], "O57": [6.36, 6.66, 6.14], "O58": [9.75, 1.17, 0.85], "O60": [1.8, 4.84, 8.68], "O61": [6.08, 5.38, 3.42], "O68": [1.17, 5.49, 6.3], "Ti81": [1.09, 3.82, 6.97], "Y108": [9.33, 8.32, 3.73]}}, {"charge": "−1", "unpaired_electrons": 0, "lowest_of_the_charges_tried_at_fermi_levels": "above 1.27 eV", "formation_energy_in_r2scan_ev": 1.46, "correction_included_in_hse06_ev": -0.05, "bonds_of_the_added_Y": "O at 2.15, O at 2.16, O at 2.20, O at 2.27, O at 2.31, O at 2.32, O at 2.47 Å", "unpaired_electrons_tried_in_either_method": [0], "starts": {"HSE06": 2, "r²SCAN": 8}, "largest_force_ev_per_angstrom": 0.021, "relaxed_positions_of_atoms_that_moved_over_0.15_angstrom": {"O9": [7.25, 10.19, 4.99], "O14": [10.22, 10.29, 4.93], "O15": [7.3, 7.72, 4.24], "O28": [8.64, 10.29, 2.83], "O34": [9.04, 7.95, 1.6], "O36": [9.02, 6.03, 3.71], "O40": [0.37, 9.37, 2.68], "O55": [10.7, 7.39, 5.12], "O57": [6.35, 6.65, 6.14], "O58": [9.77, 1.15, 0.87], "O61": [6.05, 5.39, 3.43], "O65": [8.28, 8.79, 6.8], "Y108": [9.3, 8.32, 3.75]}}]}